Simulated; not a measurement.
{"formula": "C20H24N6NiO4", "space_group": "P-1", "property": "orbital make-up of the electronic states", "method": {"name": "r²SCAN+rVV10, with Löwdin's projections of the states", "program": "our DFT code", "known_error": "In our tests on 61 crystals, our DFT code and VASP agreed within 0.05 eV on a centre and 1 point on a share nine times in ten, but another choice of orbitals often changes a share by 10 to 60% of itself, and typically moves a centre by 0.1 eV, or by 0.3 for an early metal's d and 0.7 for a metal's p."}, "notes": ["Our DFT code projects the states on free atoms' orbitals, made orthogonal by Löwdin's method, and our own script averages over energy, so counts and shares are approximate.", "A shell's centre is the mean energy of the middle 80% of its filled states, over all its element's atoms, and its marks are the means around their 10% and 90% points. Its count includes its share of the bonds, so a formally empty shell has one too.", "What a shell has below the lowest energy that is counted, as in the 2s bands of N, O and F, is left out, so its count can be short.", "Energies are from the valence-band top, and states are counted down to −12 eV. A shell may have gaps between its marks, so its centre is a mean and needn't be a level. Weight in a distant band can pull a mark far out, and the centre too.", "The shares of the highest filled and the lowest empty state are means over any states that are degenerate with them. Those within 0.3 eV can differ, since a flatter band nearby can outweigh that state.", "The rest of the states lies in shells that aren't named, such as most elements' outer s, or in no orbital, as between the atoms. Most metals' empty p shells aren't projected on, so their neighbours' counts and shares take in part of that weight."], "caution": "The crystal's structure or ground state is in some doubt; see the notes after the results.", "values": {"filled_shells": {"N 2p": {"electrons_per_atom": 3.3, "centre_eV": -6.28, "lower_mark_eV": -9.9, "upper_mark_eV": -1.3}, "H 1s": {"electrons_per_atom": 0.6, "centre_eV": -6.11, "lower_mark_eV": -9.9, "upper_mark_eV": -3.7}, "Ni 3d": {"electrons_per_atom": 8.6, "centre_eV": -1.58, "lower_mark_eV": -4.4, "upper_mark_eV": -0.4}, "C 2p": {"electrons_per_atom": 2.7, "centre_eV": -5.4, "lower_mark_eV": -9.3, "upper_mark_eV": -1.7}, "O 2p": {"electrons_per_atom": 4.5, "centre_eV": -4.66, "lower_mark_eV": -9.1, "upper_mark_eV": -1.1}}, "shares_within_0.3_eV_of_the_valence_band_top_percent": {"Ni 3d": 35, "N 2p": 33, "O 2p": 17, "C 2p": 12, "the rest": 2}, "shares_within_0.3_eV_of_the_conduction_band_bottom_percent": {"N 2p": 43, "C 2p": 32, "O 2p": 16, "H 1s": 1, "the rest": 8}, "shares_of_the_highest_filled_state_percent": {"Ni 3d": 35, "N 2p": 33, "O 2p": 18, "C 2p": 12, "the rest": 2}, "shares_of_the_lowest_empty_state_percent": {"N 2p": 43, "C 2p": 32, "O 2p": 16, "H 1s": 1, "the rest": 9}}, "structure": {"cell": {"a": 8.015, "b": 8.301, "c": 7.976, "alpha": 112.61, "beta": 92.4, "gamma": 92.28}, "sites": [["N", "2i", 0.0189, 0.7864, 0.0287], ["N", "2i", 0.128, 0.8969, 0.8042], ["N", "2i", 0.2728, 0.6473, 0.6485], ["H", "2i", 0.0676, 0.3233, 0.5612], ["H", "2i", 0.1194, 0.5426, 0.9013], ["H", "2i", 0.1416, 0.0901, 0.7384], ["H", "2i", 0.1667, 0.1384, 0.4195], ["H", "2i", 0.1681, 0.3309, 0.3725], ["H", "2i", 0.2478, 0.478, 0.1071], ["H", "2i", 0.3164, 0.711, 0.5714], ["H", "2i", 0.3101, 0.188, 0.0468], ["H", "2i", 0.3176, 0.7976, 0.2558], ["H", "2i", 0.4132, 0.0929, 0.5615], ["H", "2i", 0.4363, 0.1511, 0.2154], ["H", "2i", 0.5245, 0.1558, 0.0191], ["Ni", "1a", 0, 0, 0], ["C", "2i", 0.1068, 0.6745, 0.9083], ["C", "2i", 0.1766, 0.281, 0.4807], ["C", "2i", 0.1749, 0.7413, 0.7811], ["C", "2i", 0.3367, 0.3467, 0.5949], ["C", "2i", 0.3634, 0.5277, 0.1903], ["C", "2i", 0.3807, 0.5255, 0.678], ["C", "2i", 0.4035, 0.7065, 0.2729], ["C", "2i", 0.4328, 0.2159, 0.1191], ["C", "2i", 0.4472, 0.2318, 0.622], ["C", "2i", 0.4717, 0.4089, 0.212], ["O", "2i", 0.0538, 0.2527, 0.849], ["O", "2i", 0.1887, 0.9684, 0.6882]], "relaxed_in": "r²SCAN+rVV10", "starting_structure": "a measured one from the Crystallography Open Database"}, "ground_state": {"method": "r²SCAN+rVV10", "program": "our DFT code", "energy_above_hull_meV_per_atom": 278, "magnetic_order": "none"}, "notes_on_the_results": {"notes": ["The remaining notes are on the crystal's structure and ground state.", "Its volume ends 7% smaller and its cell's c ends 7% shorter than in the measured structure from which it began. The calculation leaves out thermal and zero-point expansion.", "In our tests on crystals of molecules, so narrow a gap in r²SCAN+rVV10 was typically 40 to 50% narrower than HSE06's."]}, "run_times": {"this_property": ["Our DFT code, r²SCAN+rVV10 single point with density of states (55 atoms, 4×4×4 k-mesh, 448-point k-mesh for the density of states): 2.1 min on 16 vCPUs (AMD EPYC)."]}}